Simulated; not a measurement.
{"formula": "Cu2ZnSnS4", "space_group": "I-4", "property": "core-level shift in X-ray photoemission", "of": {"line": "S 2p", "reference": "2H-TaS₂, in space group 194"}, "method": {"name": "r²SCAN without spin–orbit coupling, with a core electron taken out of one atom in a supercell of 64 atoms, and the valence electrons relaxed (ΔSCF). Our own script subtracts the reference crystal's result", "program": "VASP 6.6.1, with our DFT code and pydefect 0.10.1 for a charged supercell's images", "known_error": "In our tests on 31 lines of mostly covalent crystals with a gap and no oxygen or halogen, it missed the measured shifts by 0.3 eV on average, usually too high, and by about 0.9 in diamond, AlN and ZnS, while in ionic oxides most shifts were about 1 eV too high."}, "notes": ["The hole leaves the supercell charged. The screening part includes a correction of +0.21 eV for its periodic images, with the electrons' permittivity of 9.2 to 9.3 that our DFT code gives in r²SCAN.", "Counted from the valence band's top, as the known error's measurements of such crystals are too, a shift tells as much of that top as of the atom's charge. Counted from the Fermi level, as most spectra are, the line would lie higher by up to that top's real distance from the conduction band. The top is r²SCAN's, whose error differs between kinds of state, so a small shift between two crystals with unlike tops may be the functional's.", "A positive shift is a higher binding energy than the reference's. The initial-state part is from the level's depth in the ground state, and the screening part is positive where the hole is screened less well than in the reference. Satellites, vibrations and surfaces are left out.", "The level's depth is from the crystal's own cell, and the screening part from two runs of the supercell with the same settings, with the hole and without. There the hole's atom is a species of its own, and the others may have softer PAW files.", "The reference was calculated at its measured structure.", "The remaining notes are on the crystal's structure and ground state.", "r²SCAN puts Cu's and Ag's filled d levels too high, so such a compound's gap is typically 0.6 to 1.1 eV too narrow, and can close."], "values": {"binding_energy_from_the_valence_band_top_eV": 162.18, "binding_energy_shift_eV": 1.37, "initial_state_part_eV": 0.98, "screening_part_eV": 0.39, "counted_from": "the valence band's top", "reference_counted_from": "the Fermi level"}, "structure": {"cell": {"a": 5.414, "c": 10.823}, "sites": [["Cu", "2a", 0, 0, 0], ["Cu", "2c", 0, 0.5, 0.25], ["Zn", "2b", 0, 0, 0.5], ["Sn", "2d", 0, 0.5, 0.75], ["S", "8g", 0.2422, 0.2642, 0.3791]], "relaxed_in": "r²SCAN", "starting_structure": "a measured one from the Crystallography Open Database"}, "ground_state": {"method": "r²SCAN", "program": "our DFT code", "energy_above_hull_meV_per_atom": 2, "magnetic_order": "none"}, "run_times": {"this_property": ["Our DFT code, r²SCAN DFPT permittivity and Born charges with their ground state (8 atoms, 200 k-points, further k-points of its own for the field's response): 37 s on 16 vCPUs (AMD EPYC).", "pydefect, image-charge correction: 2 s on 4 vCPUs (AMD EPYC).", "Its runs, timed or not, include those on its reference."]}}